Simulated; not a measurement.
{"series": "XPS lines: the passivants of one O vacancy (at O118, a vacancy of O) in a stack of amorphous Al₂O₃ on amorphous SiO₂, by the passivant", "what_changes": "the passivant. The atom with the hole differs too, as each member says", "about": "These values are gathered from the members' own records, and the series may have further members that aren't given here. A pair of members is compared in the methods that have both. The methods disagree on it if two put it in opposite orders, each by more than any stated margin, and it's otherwise too close to tell if one is within that margin. Signs are counted likewise. A percentage is null where the mean size is within the margin. Agreement between methods doesn't show that they're right.", "quantities": [{"quantity": "the change that the defect makes in an atom's Al 2p binding energy, in eV, with the defect in charge 0", "methods_and_checks": ["XPS binding energies by ΔSCF in VASP 6.6.1, with plane waves to 420 eV and PAW potentials, in the screened hybrid HSE06, the meta-GGA r²SCAN and the GGA PBEsol, each self-consistent. A binding energy is the total energy with one core electron taken from one atom, less the ground state's, with the atoms held. The valence electrons relax about the hole. The hole is spherical and has no spin, and the other core electrons are frozen, so there are no multiplets, spin–orbit splittings, satellites or widths. The structures were relaxed beforehand in our DFT code's HSE06. The runs have the one k-point (¼, ¼, ¼). The electron leaves the cell, and the hole's periodic images are removed by this study's own solution of Komsa and Pasquarello's model, with the layers' calculated optical permittivities. That leaves a lone hole at its nearest interface, with the thick layer on each side going on for ever, and with any layer of under 8.5 Å between them as it is. No layer has free carriers. The defect has the lowest form that a search found near its site, from starts that were built by rule or proposed by learned potentials. It's named as it was built, and its bonds show what it became. Only a few of the added and near atoms have a hole. Most near ones were picked for a bond to an added atom or for the largest change of their potential in our DFT code, so they aren't typical. Each charge has the spin that a search for lower electronic states found in our DFT code, and keeps it with the hole. Of the charges that stayed at the defect, those given are up to three that HSE06 has lowest as the Fermi level crosses the gap of amorphous Al₂O₃, with the one at its top, and the neutral one of a bare O vacancy. None under −4 was tried, and those over +4 only for some impurities and added protons. The defect's own images are removed by that model too, with static permittivities, and its cell is lined up with the clean stack at the far atoms. Each binding energy is calculated as a difference from the same line in a gas, and put on an absolute scale by the measured Al 2p at 79.33 eV in Al(C₅H₇O₂)₃ (as given in Schaaf, Lawrence Berkeley Laboratory preprint LBL-4176, 1975, on an old scale that is probably about 0.2 eV low). A shift uses no measured value. The valence edge of amorphous Al₂O₃ is its bulk's, at the layer's middle in the clean stack, in each functional's own bands, and a crystal's includes spin–orbit coupling. Its distance from this cell's last filled level is our DFT code's, with r²SCAN's for PBEsol. A measurement from the Fermi level is higher by that level's height over the edge. Against measurements, this study's HSE06 values (r²SCAN's at metals) were off on average by 0.32 eV (28.4%) in 55 shifts of atoms at interfaces or defects (with the right sign in 50 of the 51 of 0.3 eV or more), 0.33 eV (12.1%) in 16 shifts between layers (with the right sign in 16 of the 16 of 0.3 eV or more) and 0.42 eV (42% of a typical shift of 1 eV) in 38 lines counted from another element's or from a metal's Fermi level. Our marks are 25% with nine right signs in ten for each of the first two groups, and 0.5 eV for the third. By those, the first misses. Without GeO₂'s values, whose miss led us to change Ge's PAW file, the first group was 0.29 eV (26.6%) off, and the first misses. 49 more measured values have no calculated one. A measured peak's assignment to a bonding is itself often inferred, and some were measured on another shell, as Ga's and Ge's 3d. As a test of the frozen core, HSE06's shifts between gas molecules were set against all-electron ΔSCF in PySCF: Al 2p was, on average over 2 shifts, 0.15 eV (12%) off. Each value is one atom's, in one small model, and atoms of one bonding differ by a few tenths of an eV in a glass. The core is frozen but for the hole."], "members": [{"member": "a vacancy of O, with 2 F (built at O118), 1.8 Å into the amorphous Al₂O₃ from interface 1: Al11, bonded to the added F, with bonds to three O and one F", "note": "With the defect in charge 0, 12 bonds beyond the defect's own atoms have formed or broken, so the changes include a rearrangement of the stack."}, {"member": "a vacancy of O, with 2 H (built at O118), 1.3 Å into the amorphous Al₂O₃ from interface 1: Al22, bonded to the added H, with bonds to four O and two H", "HSE06": 0.0, "r²SCAN": -0.01, "PBEsol": -0.04}]}, {"quantity": "the change that the defect makes in an atom's O 1s binding energy, in eV, with the defect in charge 0", "methods_and_checks": ["XPS binding energies by ΔSCF in VASP 6.6.1, with plane waves to 420 eV and PAW potentials, in the screened hybrid HSE06, the meta-GGA r²SCAN and the GGA PBEsol, each self-consistent. A binding energy is the total energy with one core electron taken from one atom, less the ground state's, with the atoms held. The valence electrons relax about the hole. The hole is spherical and has no spin, and the other core electrons are frozen, so there are no multiplets, spin–orbit splittings, satellites or widths. The structures were relaxed beforehand in our DFT code's HSE06. The runs have the one k-point (¼, ¼, ¼). The electron leaves the cell, and the hole's periodic images are removed by this study's own solution of Komsa and Pasquarello's model, with the layers' calculated optical permittivities. That leaves a lone hole at its nearest interface, with the thick layer on each side going on for ever, and with any layer of under 8.5 Å between them as it is. No layer has free carriers. The defect has the lowest form that a search found near its site, from starts that were built by rule or proposed by learned potentials. It's named as it was built, and its bonds show what it became. Only a few of the added and near atoms have a hole. Most near ones were picked for a bond to an added atom or for the largest change of their potential in our DFT code, so they aren't typical. Each charge has the spin that a search for lower electronic states found in our DFT code, and keeps it with the hole. Of the charges that stayed at the defect, those given are up to three that HSE06 has lowest as the Fermi level crosses the gap of amorphous Al₂O₃, with the one at its top, and the neutral one of a bare O vacancy. None under −4 was tried, and those over +4 only for some impurities and added protons. The defect's own images are removed by that model too, with static permittivities, and its cell is lined up with the clean stack at the far atoms. Each binding energy is calculated as a difference from the same line in a gas, and put on an absolute scale by the measured O 1s at 539.9 eV in H₂O (as given in Huang, J. Chem. Theory Comput., 20, 7990, 2024). A shift uses no measured value. The valence edge of amorphous Al₂O₃ is its bulk's, at the layer's middle in the clean stack, in each functional's own bands, and a crystal's includes spin–orbit coupling. Its distance from this cell's last filled level is our DFT code's, with r²SCAN's for PBEsol. A measurement from the Fermi level is higher by that level's height over the edge. Against measurements, this study's HSE06 values (r²SCAN's at metals) were off on average by 0.32 eV (28.4%) in 55 shifts of atoms at interfaces or defects (with the right sign in 50 of the 51 of 0.3 eV or more), 0.33 eV (12.1%) in 16 shifts between layers (with the right sign in 16 of the 16 of 0.3 eV or more) and 0.42 eV (42% of a typical shift of 1 eV) in 38 lines counted from another element's or from a metal's Fermi level. Our marks are 25% with nine right signs in ten for each of the first two groups, and 0.5 eV for the third. By those, the first misses. Without GeO₂'s values, whose miss led us to change Ge's PAW file, the first group was 0.29 eV (26.6%) off, and the first misses. 49 more measured values have no calculated one. A measured peak's assignment to a bonding is itself often inferred, and some were measured on another shell, as Ga's and Ge's 3d. Of the shifts in the first two groups, O's 12 were 0.50 eV (32.1%) off. As a test of the frozen core, HSE06's shifts between gas molecules were set against all-electron ΔSCF in PySCF: O 1s was, on average over 15 shifts, 0.02 eV (1%) off. Each value is one atom's, in one small model, and atoms of one bonding differ by a few tenths of an eV in a glass. The core is frozen but for the hole."], "members": [{"member": "a vacancy of O, with 2 F (built at O118), 1.8 Å into the amorphous Al₂O₃ from interface 1: O218, 4.8 Å from the defect's centre, with bonds to four Al", "note": "With the defect in charge 0, 12 bonds beyond the defect's own atoms have formed or broken, so the changes include a rearrangement of the stack."}, {"member": "a vacancy of O, with 2 H (built at O118), 1.3 Å into the amorphous Al₂O₃ from interface 1: O125, 3.0 Å from the defect's centre, with bonds to three Al", "HSE06": 0.01, "r²SCAN": 0.02, "PBEsol": 0.01}, {"member": "a vacancy of O, with 2 H (built at O118), 1.3 Å into the amorphous Al₂O₃ from interface 1: O77, 2.7 Å from the defect's centre, with bonds to two Al and one Si", "HSE06": -0.3, "r²SCAN": -0.29, "PBEsol": -0.29}]}]}